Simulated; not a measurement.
{"formula": "NaCrP2Se6", "space_group": "C2", "property": "electric field gradients and quadrupole couplings", "method": {"name": "r²SCAN+rVV10", "program": "dft", "known_error": "In our tests on 74 crystals, none a known magnet or with a U, 83 quadrupole couplings lay typically 10% from the measured ones, but small ones can be far off, and in four salts with nearly degenerate d orbitals Fe's Mössbauer splittings were mostly 1.6 to 3 times too large."}, "notes": ["The gradients are for atoms at rest. Vzz is the tensor's principal value of largest size. A coupling is the size of eQVzz/h, for the isotope's tabulated quadrupole moment Q (Stone, IAEA, INDC(NDS)-0833, 2021). A site's number counts its element's sites in the structure's order.", "The gradients are those of the magnetic state, whose order, uneven filling of the orbitals or slight distortion can give a site a gradient or an asymmetry that the structure's symmetry forbids. Where it makes a site's atoms differ, the largest is given. An NQR line leaves out the hyperfine field of that order, which would split it.", "The remaining notes are on the crystal's structure and ground state.", "Without a U, the gap in r²SCAN+rVV10 of a compound with moments on an open d shell can be several times too narrow.", "r²SCAN+rVV10 can choose the wrong magnetic order, or give one to a crystal that really has none."], "caution": "Some of these results are doubtful; see the notes after them.", "values": {"sites": {"Na": {"Vzz_1e21_V_per_m2": -0.098, "asymmetry": 0.84, "Vzz_axis": "at 50° to its shortest bond (to Se)", "isotope": "23Na", "quadrupole_coupling_size_MHz": 0.247, "highest_NQR_line_MHz": 0.137}, "Cr": {"Vzz_1e21_V_per_m2": -0.31, "asymmetry": 0.52, "isotope": "53Cr", "quadrupole_coupling_size_MHz": 1.11, "highest_NQR_line_MHz": 0.58}, "P": {"Vzz_1e21_V_per_m2": 0.168, "asymmetry": 0.65}, "Se1": {"Vzz_1e21_V_per_m2": 45.9, "asymmetry": 0.41}, "Se2": {"Vzz_1e21_V_per_m2": 46.0, "asymmetry": 0.4}, "Se3": {"Vzz_1e21_V_per_m2": 45.8, "asymmetry": 0.41}}}, "structure": {"cell": {"a": 6.388, "b": 11.076, "c": 7.057, "beta": 106.45}, "sites": [["Na", "2a", 0, 0, 0], ["Cr", "2a", 0, 0.6663, 0], ["P", "4c", 0.0509, 0.3336, 0.1622], ["Se", "4c", 0.2085, 0.51, 0.2537], ["Se", "4c", 0.222, 0.6798, 0.7498], ["Se", "4c", 0.248, 0.8099, 0.251]], "relaxed_in": "r²SCAN+rVV10", "starting_structure": "a calculated one, made by putting other elements into a structure from the Materials Project or the Crystallography Open Database and relaxing it with the learned potential PET-OMat"}, "ground_state": {"method": "r²SCAN+rVV10", "program": "dft", "energy_above_hull_meV_per_atom": 0, "magnetic_order": "ferromagnetic", "kind_of_order_is_decided_in_this_method": false}, "notes_on_the_results": {"notes": ["Where the asymmetry is near 1, Vzz's sign and axis say little.", "The remaining notes are on the crystal's structure and ground state.", "The magnetic order is undecided, since the lowest states are too close to rank with confidence.", "The gap depends on the order: in r²SCAN+rVV10 and on the same k-points, another state, with opposed spins and no net moment, has a gap that is 0.12 eV wider."]}, "run_times": {"this_property": ["r²SCAN+rVV10 single point with electric field gradients (10 atoms, 192 k-points, spin-polarised): 55 s on 16 vCPUs (Intel Xeon)."]}}